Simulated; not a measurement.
{"formula": "Y2H2BrCl3", "space_group": "P3m1", "property": "relaxed structure and formation energy", "method": {"name": "r²SCAN+rVV10", "program": "dft", "known_error": "On layered crystals in our tests, it missed measured formation enthalpies by 0.08 eV per atom and volumes by 1.9% on average. Its competing phases and elements may have used any of our builds. Put on one zero, their energies agreed within 0.13 meV per atom in nine of ten, but about one magnetic run in fifty ended in another state."}, "notes": ["A learned potential took the relaxation's first steps, and DFT finished it. No distortion of lower symmetry was looked for, except any that an order of spins or orbitals brings, so the crystal may be unstable against one.", "The hull is built from a list of measured and predicted phases of these elements, in the same method. Most of those were relaxed by a learned potential and then loosely by DFT, which in a few left the potential's cell as it was.", "In our tests the cohesive energies of 22 transition metals missed by 0.4 eV per atom on average, and a compound carries its elements' errors in proportion.", "The formation energy leaves out zero-point energy, which matters with so much hydrogen.", "A label such as Y1 counts that element's sites, in the structure's order.", "Our list of phases has no other structure of this formula, so none was compared.", "The gap of a halide in r²SCAN+rVV10 is typically 25 to 35% too narrow, by our tests."], "values": {"formation_energy_eV_per_atom": -2.023, "energy_above_hull_meV_per_atom": 1, "cohesive_energy_eV_per_atom": 4.37, "band_gap_eV": 4.46, "gap_is_direct": true, "least_direct_gap_eV": 4.46, "density_g_per_cm3": 3.78, "volume_Å3_per_atom": 20.13, "magnetic_order": "none", "dimensions_of_bonding": 2, "is_polar": true, "nearest_neighbours_Å": {"Y–H": 2.17, "Y–Cl": 2.78, "H–Br": 2.89}, "neighbours": {"Y1": "3 H at 2.17 Å, 3 Cl at 2.78 Å and 3 Br at 2.91 Å", "Y2": "3 H at 2.17 Å and 6 Cl at 2.78 Å", "H1 and H2": "3 Y at 2.17 Å", "Br": "3 H at 2.89 Å and 3 Y at 2.91 Å", "Cl1, Cl2 and Cl3": "3 Y at 2.78 Å"}, "shortest_distances_of_other_pairs_Å": {"Y–Y": 3.75}, "lowest_mixture_of_other_formulas": [{"formula": "YHCl2", "space_group": "P6_3/mmc", "share_of_atoms": 0.75, "formation_energy_eV_per_atom": -2.114, "structure_is_from": "OQMD"}, {"formula": "YHBr2", "space_group": "P6_3/mmc", "share_of_atoms": 0.25, "formation_energy_eV_per_atom": -1.758, "structure_is_by_analogy": true}], "energy_above_that_mixture_meV_per_atom": 1}, "structure": {"cell": {"a": 3.751, "c": 13.212}, "sites": [["Y", "1a", 0, 0, 0], ["Y", "1a", 0, 0, 0.4877], ["H", "1b", "1/3", "2/3", 0.4878], ["H", "1c", "2/3", "1/3", 0.9984], ["Br", "1b", "1/3", "2/3", 0.8534], ["Cl", "1b", "1/3", "2/3", 0.1314], ["Cl", "1c", "2/3", "1/3", 0.3557], ["Cl", "1c", "2/3", "1/3", 0.6198]], "relaxed_in": "r²SCAN+rVV10", "before_relaxation": {"source": "a calculated one from the Open Quantum Materials Database", "space_group": "P3m1", "cell": {"a": 3.763, "c": 13.712}, "sites": [["Y", "1a", 0, 0, 0], ["Y", "1a", 0, 0, 0.4946], ["H", "1b", "1/3", "2/3", 0.4949], ["H", "1c", "2/3", "1/3", 0.9981], ["Br", "1b", "1/3", "2/3", 0.858], ["Cl", "1b", "1/3", "2/3", 0.1275], ["Cl", "1c", "2/3", "1/3", 0.3665], ["Cl", "1c", "2/3", "1/3", 0.6225]]}}, "notes_on_the_results": {"notes": ["Through its 3 H, 3 Br and 3 Cl, Y1 shares faces with 6 Y. Through its 3 H and 6 Cl, Y2 shares faces with 6 Y.", "The strongest bonds, judged by their lengths, form layers, and the shortest contact between those is Cl–Cl at 3.67 Å.", "The formation energy is relative to hcp Y (ferromagnetic in r²SCAN+rVV10, unlike the real metal; the moments lower that metal by about 40 meV per Y atom), H₂ molecules, solid Br₂ and Cl₂ molecules.", "No moments survive from a start with parallel spins.", "The band gap is direct, at Γ."]}, "run_times": {"relaxation_and_ground_state": ["The learned potential PET-MAD, first guess at the structure, which DFT may not use (8 atoms): 13 s on 4 vCPUs (AMD EPYC).", "r²SCAN+rVV10 single point (8 atoms, 72 k-points, spin-polarised): 9 s on 4 vCPUs (AMD EPYC).", "r²SCAN+rVV10 relaxation (8 atoms, 72 k-points, 7 steps): 17 s on 4 vCPUs (Intel Xeon).", "r²SCAN+rVV10 relaxation (8 atoms, 300 k-points, 2 steps): 5 s on 16 vCPUs (Intel Xeon).", "r²SCAN+rVV10 single point with band energies, 3 runs (8 atoms, 72 k-points): from 10 s (bands at 60 k-points) to 15 s (bands at 15 k-points) on 4 vCPUs, summing to 35 s.", "Together these used 6.3 vCPU-minutes."]}}